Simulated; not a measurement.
{"formula": "Li2BaGeS4", "space_group": "I-42m", "property": "effective masses", "method": {"name": "r²SCAN without spin–orbit coupling or phonons, as the bare bands' conductivity masses, averaged over each edge's carriers at 300 K", "program": "The DFT code and BoltzTraP2 26.3.1", "known_error": "In our tests against HSE06 with spin–orbit coupling, r²SCAN's mean masses were 8% off for the electrons of 12 semiconductors and 13% off for the holes of nine, which were mostly too light."}, "notes": ["A carrier's mass is the harmonic mean over directions.", "The distance to the next band is the least at one k-point, among the states within 0.1 eV of the edge.", "Coordinates of k are in the reciprocal axes of the conventional cell.", "The remaining notes are on the crystal's structure and ground state.", "The gap in r²SCAN is typically 20 to 30% too narrow, by our tests."], "values": {"electron_mass_mₑ": 0.46, "electron_masses_by_direction_mₑ": {"in the ab plane": 0.5, "along c": 0.4}, "electron_density_of_states_mass_mₑ": 0.46, "effective_density_of_conduction_states_at_300_K_per_cm3": 7.7e+18, "conduction_bottom_at": "zone-boundary point k = (0, 0, 1)", "distance_to_the_next_conduction_band_eV": 2.07, "hole_mass_mₑ": 1.1, "hole_masses_by_direction_mₑ": {"in the ab plane": 0.98, "along c": 1.4}, "hole_density_of_states_mass_mₑ": 1.0, "effective_density_of_valence_states_at_300_K_per_cm3": 2.7e+19, "valence_top_at": "zone-boundary point k = (0, 0, 1)", "distance_to_the_next_valence_band_eV": 0.31}, "structure": {"cell": {"a": 6.667, "c": 8.141}, "sites": [["Li", "4d", 0, 0.5, 0.25], ["Ba", "2a", 0, 0, 0], ["Ge", "2b", 0, 0, 0.5], ["S", "8i", 0.1916, 0.1916, 0.3415]], "relaxed_in": "r²SCAN", "starting_structure": "a calculated one, made by putting other elements into a structure from the Materials Project or the Crystallography Open Database and relaxing it with the learned potential PET-OMat"}, "ground_state": {"method": "r²SCAN", "program": "dft", "energy_above_hull_meV_per_atom": 0, "magnetic_order": "none"}, "run_times": {"this_property": ["r²SCAN single point with band energies, 4 runs (8 atoms, 75 k-points): from 4 s (bands at 16 k-points) to 10 s (bands at 107 k-points) on 4 vCPUs (AMD EPYC), summing to 28 s.", "r²SCAN single point with band energies, 2 runs (8 atoms, 75 k-points, bands at 320 k-points): 12 to 14 s each on 16 vCPUs (AMD EPYC).", "BoltzTraP2, band interpolation and Boltzmann transport (8 atoms, 4 bands, 197 irreducible k-points): 10 s on 4 vCPUs (Intel Xeon).", "Together these used 9.5 vCPU-minutes."]}}